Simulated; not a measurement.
{"formula": "CuZnRhF6", "space_group": "P4_2nm", "property": "relaxed structure and formation energy", "method": {"name": "r²SCAN", "program": "dft", "known_error": "On oxides and halides in our tests, it missed measured formation enthalpies by 0.07 eV per atom and volumes by 1% on average. Its competing phases and elements may have used one too. Put on one zero, their energies agreed within 0.13 meV per atom in nine of ten, but about one magnetic run in fifty ended in another state."}, "notes": ["A learned potential took the relaxation's first steps, and DFT finished it. No distortion of lower symmetry was looked for, except any that an order of spins or orbitals brings, so the crystal may be unstable against one.", "The hull is built from a list of measured and predicted phases of these elements, in the same method. Most of those were relaxed by a learned potential and then loosely by DFT, which in a few left the potential's cell as it was.", "In our tests the cohesive energies of 22 transition metals missed by 0.4 eV per atom on average, and a compound carries its elements' errors in proportion.", "A label such as F1 counts that element's sites, in the structure's order.", "The formation energy is relative to fcc Cu, hcp Zn, fcc Rh and F₂ molecules.", "Our list of phases has no other structure of this formula, so none was compared.", "r²SCAN puts Cu's and Ag's filled d levels too high, so such a compound's gap is typically 1 to 2 eV too narrow, and can close."], "caution": "Some of these results are doubtful; see the notes after them.", "values": {"formation_energy_eV_per_atom": -1.915, "energy_above_hull_meV_per_atom": 97, "cohesive_energy_eV_per_atom": 3.7, "band_gap_eV": 0.48, "gap_is_direct": false, "least_direct_gap_eV": 0.52, "density_g_per_cm3": 5.31, "volume_Å3_per_atom": 12.01, "magnetic_order": "none", "dimensions_of_bonding": 3, "is_polar": true, "nearest_neighbours_Å": {"Rh–F": 2.02, "Zn–F": 2.02, "Cu–F": 2.07}, "neighbours": {"Cu": "6 F (2 at 2.07, 2 at 2.10 and 2 at 2.15 Å) [CuF₆ octahedron, angles 77 to 102°]", "Zn": "6 F (2 at 2.02, 2 at 2.05 and 2 at 2.08 Å) [ZnF₆ octahedron, angles 76 to 101°]", "Rh": "6 F (4 at 2.02 and 2 at 2.04 Å) [RhF₆ octahedron, angles 79 to 99°]", "F1": "1 Rh at 2.02 Å, 1 Cu at 2.07 Å and 1 Zn at 2.08 Å", "F2": "1 Zn at 2.02 Å, 1 Rh at 2.04 Å and 1 Cu at 2.15 Å", "F3": "1 Rh at 2.02 Å, 1 Zn at 2.05 Å and 1 Cu at 2.10 Å"}, "shortest_distances_of_other_pairs_Å": {"Cu–Zn": 3.16, "Zn–Rh": 3.2, "Cu–Rh": 3.21}, "lowest_mixture_of_other_formulas": [{"formula": "CuF2", "space_group": "P2_1/c", "share_of_atoms": 0.333, "formation_energy_eV_per_atom": -1.833, "structure_is_from": "the Materials Project"}, {"formula": "ZnF2", "space_group": "P4_2/mnm", "share_of_atoms": 0.333, "formation_energy_eV_per_atom": -2.591, "structure_is_from": "the Materials Project"}, {"formula": "RhF3", "space_group": "R-3c", "share_of_atoms": 0.296, "formation_energy_eV_per_atom": -1.811, "structure_is_from": "the Materials Project"}, {"formula": "Rh", "share_of_atoms": 0.037}], "energy_above_that_mixture_meV_per_atom": 97}, "structure": {"cell": {"a": 4.752, "c": 9.571}, "sites": [["Cu", "2a", 0, 0, 0], ["Zn", "2a", 0, 0, 0.3305], ["Rh", "2a", 0, 0, 0.665], ["F", "4c", 0.1915, 0.1915, 0.5018], ["F", "4c", 0.1997, 0.1997, 0.825], ["F", "4c", 0.1996, 0.1996, 0.1688]], "relaxed_in": "r²SCAN", "before_relaxation": {"source": "a calculated one from the Alexandria database", "space_group": "P4_2nm", "cell": {"a": 4.832, "c": 9.725}, "sites": [["Cu", "2a", 0, 0, 0], ["Zn", "2a", 0, 0, 0.3297], ["Rh", "2a", 0, 0, 0.6642], ["F", "4c", 0.1914, 0.1914, 0.5009], ["F", "4c", 0.1976, 0.1976, 0.8256], ["F", "4c", 0.1986, 0.1986, 0.1667]]}}, "notes_on_the_results": {"notes": ["With a gap as narrow as this crystal's, r²SCAN can put the wrong valley lowest, as it does in Ge.", "Through its 6 F, Cu shares edges with 1 Zn and 1 Rh, and corners with 4 Zn and 4 Rh. Through its 6 F, Zn shares edges with 1 Cu and 1 Rh, and corners with 4 Cu and 4 Rh. Through its 6 F, Rh shares edges with 1 Cu and 1 Zn, and corners with 4 Cu and 4 Zn.", "No moments survive from a start with parallel spins.", "The band gap is indirect, from a point near k = (0.25, 0, 0) to A. The least direct gap lies at A. Here k is in the reciprocal axes of the conventional cell."]}, "run_times": {"relaxation_and_ground_state": ["The learned potential PET-MAD, first guess at the structure, which DFT may not use (18 atoms): 17 s on 4 vCPUs (AMD EPYC).", "r²SCAN single point, 3 runs (18 atoms): from 27 s (192 k-points) to 39 s (75 k-points, spin-polarised) on 4 vCPUs (AMD EPYC), summing to 1.7 min.", "r²SCAN relaxation (18 atoms, 100 k-points, 7 steps): 15 s on 16 vCPUs (AMD EPYC).", "r²SCAN single point with band energies (18 atoms, 100 k-points, bands at 66 k-points): 15 s on 16 vCPUs (AMD EPYC).", "r²SCAN single point with band energies (18 atoms, 100 k-points, bands at 10 k-points): 21 s on 4 vCPUs (AMD EPYC).", "Together these used 17 vCPU-minutes."]}}